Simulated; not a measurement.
{"formula": "CePr3Pm2N6", "space_group": "C2/m", "property": "relaxed structure and formation energy", "method": {"name": "r²SCAN", "program": "our DFT code", "known_error": "On compounds of trivalent lanthanides with 4f in the core in our tests, it missed measured volumes by 1.5% and five formation enthalpies by 0.1 eV per atom on average. Its competing phases and elements may have used any of our builds. Put on one zero, their energies agreed within 0.13 meV per atom in nine of ten, but about one magnetic run in fifty ended in another state."}, "notes": ["A learned potential took the relaxation's first steps, and DFT finished it. No distortion of lower symmetry was looked for, except any that an order of spins or orbitals brings, so the crystal may be unstable against one.", "The hull is built from a list of measured and predicted phases of these elements, in the same method. Most of those were relaxed by a learned potential and then loosely by DFT, which in a few left the potential's cell as it was.", "The density takes Pm's mass number as 145.", "The states at the Fermi level are averaged over about 0.1 eV.", "A label such as Pr1 counts that element's sites, in the structure's order.", "Our list of phases has no other structure of this formula, so none was compared.", "Pr and Pm are calculated as trivalent, with their 4f electrons held in the core, so those moments and levels are left out. Their PAW files are pslibrary's, regenerated with an added f projector that was set by agreement with VASP.", "Holding 4f in the core leaves false steps in formation energy from one lanthanide to the next. The energy above the hull mostly cancels these steps. r²SCAN leaves the 4f electron of trivalent Ce at the Fermi level, which can make an insulator a metal. A partly filled 4f shell has several states in r²SCAN, and a calculation can end in one that is up to 0.1 eV per atom above the lowest. A frozen 4f shell overstates the lanthanides' contraction.", "Promethium has no stable isotope, so this crystal is radioactive."], "structure": {"cell": {"a": 6.289, "b": 10.892, "c": 6.299, "beta": 109.43}, "sites": [["Ce", "2a", 0, 0, 0], ["Pr", "2d", 0, 0.5, 0.5], ["Pr", "4h", 0, 0.1665, 0.5], ["Pm", "4g", 0, 0.3334, 0], ["N", "4i", 0.2435, 0, 0.7607], ["N", "8j", 0.2411, 0.1615, 0.239]], "relaxed_in": "r²SCAN", "before_relaxation": {"source": "a calculated one from the Alexandria database", "space_group": "C2/m", "cell": {"a": 6.303, "b": 10.911, "c": 6.311, "beta": 109.47}, "sites": [["Ce", "2a", 0, 0, 0], ["Pr", "2d", 0, 0.5, 0.5], ["Pr", "4h", 0, 0.1665, 0.5], ["Pm", "4g", 0, 0.3334, 0], ["N", "4i", 0.2432, 0, 0.7604], ["N", "8j", 0.2411, 0.1614, 0.2392]]}}, "values": {"formation_energy_eV_per_atom": -1.61, "energy_above_hull_meV_per_atom": 0, "band_gap_eV": 0.0, "states_at_fermi_level_per_eV_per_atom": 0.23, "unenhanced_sommerfeld_coefficient_mJ_per_K2_per_mol_of_atoms": 0.54, "density_g_per_cm3": 7.65, "volume_Å3_per_atom": 16.95, "magnetic_order_without_the_4f_moments_of_Pr_and_Pm": "none", "dimensions_of_bonding": 3, "is_polar": false, "nearest_neighbours_Å": {"Ce–N": 2.48, "Pm–N": 2.56, "Pr–N": 2.58}, "neighbours": {"Ce": "6 N at 2.48 Å, 6 Pm at 3.63 Å and 6 Pr (4 at 3.63 and 2 at 3.64 Å) [CeN₆ octahedron]", "Pr1": "6 N (4 at 2.58 and 2 at 2.66 Å), 6 Pr at 3.63 Å, 4 Pm at 3.63 Å and 2 Ce at 3.64 Å [PrN₆ octahedron, angles 86 to 94°]", "Pr2": "6 N (4 at 2.58 and 2 at 2.66 Å), 6 Pr at 3.63 Å, 2 Ce at 3.63 Å and 4 Pm at 3.64 Å [PrN₆ octahedron, angles 86 to 92°]", "Pm": "6 N at 2.56 Å, 3 Pm at 3.63 Å, 3 Ce at 3.63 Å and 6 Pr (2 at 3.63 and 4 at 3.64 Å) [PmN₆ octahedron, angles 86 to 92°]", "N1": "1 Ce at 2.48 Å, 2 Pm at 2.56 Å and 3 Pr (2 at 2.58 and 1 at 2.66 Å)", "N2": "1 Ce at 2.48 Å, 2 Pm at 2.56 Å and 3 Pr (2 at 2.58 and 1 at 2.66 Å)"}, "lowest_mixture_of_other_formulas": [{"formula": "CePr5N6", "space_group": "C2/m", "share_of_atoms": 0.6, "formation_energy_eV_per_atom": -1.555, "structure_is_from": "Alexandria"}, {"formula": "PmN", "space_group": "Fm-3m", "share_of_atoms": 0.2, "formation_energy_eV_per_atom": -1.671, "structure_is_from": "the Materials Project"}, {"formula": "CePm2N3", "space_group": "C2/c", "share_of_atoms": 0.2, "formation_energy_eV_per_atom": -1.697, "structure_is_from": "Alexandria"}], "energy_above_that_mixture_meV_per_atom": -4}, "notes_on_the_results": {"notes": ["Through its 6 N, Ce shares edges with 6 Pr and 6 Pm, and corners with 6 Pr. Through its 6 N, each Pr shares edges with 2 Ce, 6 Pr and 4 Pm, and corners with 2 Ce and 4 Pm. Through its 6 N, Pm shares edges with 3 Ce, 6 Pr and 3 Pm, and corners with 6 Pr.", "The formation energy is relative to fcc Ce, double hcp Pr, double hcp Pm and N₂ molecules.", "No lower state came from starting with parallel or opposed spins.", "Its Fermi level lies about 0.9 eV above a gap of about 0.3 eV, with 1 electron between them for every 12 atoms."]}, "run_times": {"relaxation_and_ground_state": ["The learned potential PET-OMat, first guess at the structure, which DFT may not use (12 atoms): 6 s on 4 vCPUs (Intel Xeon).", "Our DFT code, r²SCAN single point, 4 runs (12 atoms): from 17 s (60 k-points, spin-polarised) to 24 s (192 k-points, light settings) on 4 vCPUs (Intel Xeon), summing to 83 s.", "Our DFT code, r²SCAN single point, 8 runs: from 8 s (12 atoms, 180 k-points, spin-polarised, light settings) to 43 s (24 atoms, 96 k-points, spin-polarised, light settings) on 16 vCPUs (Intel Xeon), summing to 2.8 min.", "Our DFT code, r²SCAN relaxation (12 atoms, 192 k-points, 5 steps): 22 s on 16 vCPUs (Intel Xeon).", "Our DFT code, r²SCAN single point with band energies (12 atoms, 240 k-points, bands at 306 k-points): 14 s on 16 vCPUs (Intel Xeon).", "Together these used 61 vCPU-minutes."]}}